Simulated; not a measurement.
{"formula": "YMgAlSe4", "space_group": "Imma", "property": "point defect", "of": {"defect": "Y vacancy"}, "method": {"name": "r²SCAN+rVV10 supercell at one k-point, searched from several starting structures in PBEsol, corrected for its size, and set against HSE06's band edges", "program": "VASP 6.6.1, with our DFT code for the band edges and the permittivity, and pydefect 0.10.1 for the correction", "known_error": "This sort of defect wasn't checked systematically, but donors' levels deeper than 0.1 eV were 0.4 eV from measured ones on average, and anion vacancies' 0.6 eV, and localised holes were up to 0.8 eV too deep; formation energies were 0.5 eV off for Schottky and Frenkel pairs, nearly all in halides, and a like calculation of neutral oxygen vacancies was 0.8 eV off."}, "notes": ["Charges from +3 to −3 were calculated, in a supercell of 56 atoms whose images lie 11.1 Å apart. There, at one mean-value k-point, away from Γ, VASP relaxed 46 defect structures with PBEsol, and then, with r²SCAN+rVV10, the best at each charge that the defect held. A relaxation stops, often at its first step in the second functional, once it is predicted to gain under 4 meV more in the first or 8 meV in the second, and that gain is counted. One that runs out of steps may have up to 50 meV left. The size correction (after Kumagai and Oba) uses a static permittivity of 11.8 to 13.5 by axis."], "caution": "Some of these results are doubtful; see the notes after them.", "structure": {"cell": {"a": 7.867, "b": 7.874, "c": 11.121}, "sites": [["Y", "4c", 0.25, 0.25, 0.25], ["Mg", "4a", 0, 0, 0], ["Al", "4e", 0, 0.25, 0.619], ["Se", "8h", 0, 0.0065, 0.7524], ["Se", "8i", 0.2408, 0.25, 0.9963]], "relaxed_in": "r²SCAN+rVV10", "starting_structure": "a calculated one from the Alexandria database"}, "values": {"host_band_gap_eV": 1.4, "stable_charges": null, "transition_levels": [{"charges": "0/-1", "above_valence_band_eV": null, "below_conduction_band_eV": null}, {"charges": "-1/-2", "above_valence_band_eV": null, "below_conduction_band_eV": null}], "formation_energy_with_fermi_level_at_valence_band_top_eV": {"+3": 1.76, "+1": 1.97, "0": null, "-1": 3.25, "-2": 4.3, "-3": 5.8}, "formation_energy_with_fermi_level_in_mid_gap_eV": 2.55, "growth_for_these_energies": {"favours_the_defect": "most", "chemical_potentials_from_elements_at_0_K_eV": {"Y": -5.13}, "in_equilibrium_with": ["the phases into which the crystal would decompose, in its place", "solid Y₂Se₃ from the Materials Project", "solid Y₈Se₁₅ (structure by analogy)"]}, "opposite_growth": {"chemical_potentials_from_elements_at_0_K_eV": {"Y": -2.92}, "in_equilibrium_with": ["the phases into which the crystal would decompose, in its place", "elemental Al", "solid MgSe from the Materials Project", "solid Y₂Se₃ from the Materials Project", "solid MgAl₂Se₄ (structure by analogy)"], "adds_to_formation_energy_eV": 2.21}, "unpaired_electrons": {"-1": 0, "-2": 1}}, "ground_state": {"method": "r²SCAN+rVV10", "program": "our DFT code", "energy_above_hull_meV_per_atom": 58, "magnetic_order": "none"}, "notes_on_the_results": {"notes": ["Aligned by the mean electrostatic potential, HSE06's valence-band top lies 0.32 eV below r²SCAN+rVV10's, and its conduction-band bottom 0.05 eV above r²SCAN+rVV10's, whose gap is 1.03 eV with the supercell's settings. Unless it is said below, a deep level stays put while those edges move, so its depth changes by that edge's shift.", "The level (0/−1) isn't settled: at a charge of 0, its hole might trap itself in so polar a crystal, and no distortion that would trap it was calculated. Whatever that state's energy, the charges +1 and −1 cross 0.64 eV above the valence-band top and 0.75 eV below the conduction-band bottom, so the acceptor level is at least that deep. The level (−1/−2) isn't settled, since if the localised hole comes out too deep, it comes out too near the valence band. The crossing (−1/−3) doesn't depend on that, and lies 1.27 eV above the valence-band top.", "At a charge of −3, its 6 nearest Se (at first 2.82 Å away) move about 0.1 Å inwards. At a charge of −1, its 6 nearest Se (at first 2.82 Å away) move by up to 0.4 Å inwards, and two Se have formed a bond of 2.40 Å. At a charge of +1, one Se atom nearby moves 2.4 Å, into the empty site, and then has 4 Se at 2.49 to 3.02 Å. At a charge of +3, one Se atom nearby moves 3.2 Å, into the empty site, and then has 5 Se at 2.43 to 2.83 Å. At a charge of −2 the defect has the localised hole. 67% of its orbital is on one Se, with 8% on another Se nearby. The first Se's bond to Al, of 2.33 Å, lengthens by 0.10 Å, and its 2 bonds to Mg, of 2.65 Å, lengthen by between 0.18 and 0.21 Å.", "These energies put the crystal 58 meV per atom above its competing phases of other formulas, so it is taken as level with them, which narrows the chemical potentials' range or fixes them.", "At a charge of +1 at least one starting structure didn't settle, or rearranged the whole cell, and is left out. At a charge of −1 or above, the vacancy's holes can bond the anions around it in many ways. So further starting structures brought those anions together, or moved one towards the empty site. The most promising new structures, if any, were also relaxed in r²SCAN+rVV10, and count where it finds them clearly lower. A still lower one isn't ruled out.", "These further numbers aren't settled. States at a charge of +2 and 0 aren't counted, since this method can't put a further, loosely held hole on the same footing as the trapped first one. If they are counted, then by r²SCAN+rVV10's own states, at +3, +2, +1, 0, −1, −2 and −3, without the trapped one, (+3/+2) lies 0.03 eV above the valence-band top, (+2/+1) lies 0.18 eV above the valence-band top, (+1/0) lies 0.59 eV above the valence-band top and (0/−1) lies 0.70 eV above the valence-band top.", "The charge +2 came out stable among r²SCAN's own states, so the level that skips it may be false. Whether a charge more positive than 0 is stable isn't known, since that turns on an energy that this method can't give.", "These numbers aren't settled, and are only for information. The charges that came out stable are +3, +1, −1 and −2. With the Fermi level at the valence-band top, the formation energy came out at 3.20 eV or less at a charge of 0. A bound isn't a run's energy, but that of the next charge with a weakly bound carrier added. Counted from the valence-band top, the runs put the level (+3/+1) at 0.11 eV, the level (+1/−1) at 0.64 eV and the level (−1/−2) at 1.05 eV.", "No growth is in equilibrium with so unstable a crystal. Its own atoms' chemical potentials are on average 0.06 eV higher than those that are used, and one element's may be many times that, which would shift the formation energies, but not the levels.", "The size correction reaches 1.8 eV, so the energy at a charge of −3 is less sure. At a charge of +1 and +3 it has in effect become Se on Y's site beside a vacancy of Se. No barrier to that change was calculated, so a plain vacancy may persist, with other levels. Only the nearest neighbours are listed, so longer bonds may be left out.", "The remaining notes are on the crystal's structure and ground state.", "At its size, the gap in r²SCAN+rVV10 is typically 20 to 40% too narrow, by our tests, and can be under half the real one."]}, "run_times": {"this_property": ["Our DFT code, r²SCAN single point, 2 runs (14 atoms): 8 s (3×3×3 k-mesh) and 18 s (5×5×5 k-mesh) on 4 vCPUs (AMD EPYC).", "Our DFT code, r²SCAN single point with band energies (14 atoms, 3×3×3 k-mesh, bands at 47 k-points): 10 s on 16 vCPUs (AMD EPYC).", "Our DFT code, r²SCAN single point with band energies, 2 runs (14 atoms): 11 s (3×3×3 k-mesh, bands at 5 k-points) and 13 s (4×4×4 k-mesh, bands at 4 k-points) on 4 vCPUs.", "Our DFT code, HSE06 single point (14 atoms, 48 k-points): 2.2 min on 16 vCPUs (Intel Xeon).", "Our DFT code, r²SCAN DFPT Γ-point phonons, permittivity and Born charges with their ground state (14 atoms, 72 k-points, further k-points of its own for the field's response): 60 s on 16 vCPUs (AMD EPYC).", "pydefect, finite-size charge corrections, 60 runs: 2 to 4 s each on 4 vCPUs, summing to 2.1 min.", "Its runs, timed or not, include those on the perfect crystal, and any on an element, but not those behind its hull of competing phases."]}}